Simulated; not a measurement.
{"title": "HF breaking the last Hf–O back bond of (*O)HfF₃, with H₂O as the proton's relay, on α-cristobalite SiO₂(101) with 4.9 single silanols per nm² (after 2 HF)", "sort": "cleavage of the last back bond", "process": "chemical etching, by neutral molecules or atoms in a vacuum, with no ions, light or solvent", "equation": "(*O)HfF₃ + HF(g) + H₂O(g) → *OH + HfF₄(g) + H₂O(g)", "notation": "A star marks an atom that is bound to the rest of the solid, a dot a dangling bond, and (g) one molecule or atom in the gas.", "surface": "α-cristobalite SiO₂(101) with 4.9 single silanols per nm². Hf took the place of the reacting Si atom. On the reacting Hf atom, F took the place of OH. The surface had already been through (*O)₃HfF + HF(g) → (*O)₂HfF₂···*OH. Then came (*O)₂HfF₂ + HF(g) → (*O)HfF₃ + *OH. Each earlier step gave the lowest such product that a search found, whatever its barrier. The reacting atom also has a dative bond to *OH, which the step's equation leaves out. The reacting atom also has a dative bond to *OH, which the step's equation leaves out.", "molecules": ["HF, hydrogen fluoride", "H₂O, water"], "series": [{"series": "A molecule breaks one of a surface atom's bonds (the etchant: HF; the surface: α-cristobalite SiO₂(101) with 4.9 single silanols per nm²; the site: 1; the bond: to *O (a back bond); the atom's end groups: F₃; the atom's bonds to the solid: 1; the earlier steps: 2 × HF; the reacting element: Hf)", "what_changes": "the proton's relay", "here": "H₂O"}, {"series": "A molecule breaks one of a surface atom's bonds (the etchant: HF; the proton's relay: H₂O; the surface: α-cristobalite SiO₂(101) with 4.9 single silanols per nm²; the site: 1; the bond: to *O (a back bond); the atom's end groups: F₃; the atom's bonds to the solid: 1; the earlier steps: 2 × HF)", "what_changes": "the reacting element", "here": "Hf"}, {"series": "A molecule breaks one of a surface atom's bonds (the etchant: HF; the proton's relay: H₂O; the surface: α-cristobalite SiO₂(101) with 4.9 single silanols per nm²; the site: 1; the atom's end groups at first: F; the reacting element: Hf; the kind of bond: one to the solid; the earlier steps' gas: HF)", "what_changes": "the number of earlier steps on that atom", "here": "2, (*O)HfF₃, bond to *O (a back bond)"}], "method": {"slab": "The slab was cut from the bulk crystal, with two sheets of tetrahedra. Its lowest layers are held at the bulk's places, and their cut bonds are capped with H. Its top was annealed with the learned potential PET-MAD-S 1.6, and r²SCAN+rVV10 then chose among several forms. For this record DFT relaxed all but the 40 held atoms of the slab's 115 (HfSi₃₁H₁₇O₆₃F₃), in a periodic cell of 12.86 by 12.86 Å at 99° (1.63 nm²) that is 25 Å high. The cell's sides and the held atoms' places were set beforehand, with our DFT code, another plane-wave PAW code.", "dft": "Plane-wave PAW DFT in VASP 6.6.1, with a cutoff of 500 eV, the Γ point alone, Gaussian smearing of 0.01 eV and a dipole correction. Each gas is one molecule in a box, at the same cutoff. The PAW datasets are VASP's F_GW_new, H_GW, Hf_sv_GW, O_GW_new and Si, whose projectors are applied in real space on slabs. Structures were converged on r²SCAN+rVV10's own forces, to 0.03 eV/Å unless a doubt says otherwise, by our optimiser, in which a learned potential only chooses the next point. Each energy is then a single point from a fresh start, with its total moment held at a whole number. Where a closed shell on a slab had orbitals that polarise easily, or a narrow gap, a start with opposed moments was tried too, and a triplet if that won, if the gap was narrow or, in r²SCAN+rVV10, if one atom had filled and empty levels close together. A molecule with a small gap was tried at other total moments. Other methods began from r²SCAN+rVV10's moments, and on a slab kept an open shell's total. The lowest state is given, and that search can miss a lower one. The values in HSE06-D3(BJ), rev-vdW-DF2 and RPBE are such single points on r²SCAN+rVV10's structures, and not those methods' own minima or saddles. RPBE has no dispersion term, so can put a state that dispersion binds, as it does a large adsorbed molecule, far too high. Short launches in RPBE start each run, seed its spins, and print the charges of r²SCAN+rVV10's orbitals, which they then hold still. Their energies and forces, of which VASP can warn, aren't used. HSE06's exact exchange is on VASP's coarser grid (PRECFOCK = Fast), which by an estimate puts about 1% of such cases off by 0.02 to 0.05 eV, or over 10% of a small value.", "search": "Paths were searched with the potential PET-MAD (PET-MAD-S 1.6, learned from r²SCAN without spin), with D3(BJ) added. From 1 choice of reacting atoms it relaxed 163 poses with the bonds half made, tried to climb from 15 of them to saddles, and drove the bonds from 16 other starts, and found 24 paths, repeats included. 5 of the lowest paths were then tried in DFT. The record gives one that runs downhill from the gas if there is one, and otherwise the lowest, preferring those without side reactions. Each saddle has a negative curvature in DFT, and was followed down on both sides. A lower path, or another reaction altogether, may exist. Any barrier between the gas and the path's start wasn't searched for in DFT. Beside those counts, a second search from 29 new starts, with another learned potential, offered DFT two further paths. The lowest product was also sought by a second search, from new starts. Adsorbed forms were then sought again, by 234 relaxations on PET-MAD, this time also keeping those in which a proton passes to a base. DFT relaxed 1 of the new forms.", "zero_point_terms": "They are harmonic, from the vibrations of 17 atoms at and around the reacting bonds, with all the others held. DFT's are from central differences of 0.03 Å, which soften the turning of an X–H, so that a free H₂'s or HF's reads up to about 200i cm⁻¹. "}, "known_errors": ["Where 17 saddles from the same search were set against experiments, mostly for small molecules on silicon and metals, r²SCAN+rVV10's energy from the gas was off by 0.38 eV on average (70% of their mean size), and too low in 16. Against seven measured activation energies of eliminations from silanes, halodisilanes and germanes in the gas, r²SCAN+rVV10 with zero-point terms was off by 0.18 eV on average (8%), and missed our mark on the changes between like reactions (0.28 eV off, or about 100% of their mean size). On those molecules ωB97M-V (7%) and CCSD(T) (5%) met our marks. The highest step of one atom's removal didn't predict the measured activation energies of eight whole etches of Si and SiO₂, and missed our mark. Three of those, all by halogens or their atoms, had a stage for which no path to a stable product was found, and the other five were off by 0.8 eV on average (about 80%). These checks, and any counts of repeated searches, are from calculations in our DFT code, another code. The quickest 26 of 28 steps that were searched afresh in both codes had the same sort of outcome, though in one a search found only a part of the path. Their r²SCAN+rVV10 barriers and other energies differed by a mean 0.018 eV (under 2%), and by at most 0.05 eV but for two reaction energies (0.13 and 0.28 eV), whose searches probably found different products. The other 2 weren't compared.", "In a random 44 steps with a whole barrier, a harder search from another seed moved that by a mean 0.04 eV (3%), and lowered no highest saddle by over 0.05 eV, but in two it found only a barrier 0.3 or 0.5 eV (5 or 48%) higher. Of eight with a partial or stray path, it lowered one by 1.05 eV (75% of those barriers' mean). Of 11 with no barrier, it gave a saddle in one. ", "Energies are electronic ones, extrapolated to no smearing, with no zero-point, thermal or entropy terms and no spin–orbit coupling. They hold for this slab and coverage, and the slab's size wasn't varied for this case.", "A lower adsorbed form may still lie nearby. ", "A surface that earlier steps prepared may not be in its lowest form. "], "doubts": ["Some of these results are doubtful; see the notes after them."], "reacting_bonds": {"mechanism_searched": "The reacting Hf atom gains F, and the O atom from which it parts gains H. The proton goes by way of H₂O, which takes it and gives up one of its own.", "site_and_mechanism": "by a relay", "bonds_to_form": ["Hf81–F116", "O118–H117", "O78–H119"], "bonds_to_break": ["F116–H117", "O118–H119", "Hf81–O78"], "bonds_free_to_break_or_stay": ["Hf81–O57", "Hf81–O98"]}, "outcome": "Two saddles were found on the path. The step's largest rise is from the path's start to the products apart.", "values": [{"quantity": "barrier, for a later part of the step", "definition": "The energy of saddle 1 less that of the path's start. It's the path's largest rise from a minimum to a later saddle. Each method takes its own largest such value, among the sound states that it calculated, so in HSE06-D3(BJ) and RPBE it's from the adsorbed complex to saddle 1.", "eV": {"r²SCAN+rVV10": 0.5, "HSE06-D3(BJ)": 0.64, "rev-vdW-DF2": 0.57, "RPBE": 1.07}, "agreement": "The slab's 3 methods with dispersion span 0.14 eV, or 28% of r²SCAN+rVV10's value.", "zero_point_term_to_add_eV": {"r²SCAN+rVV10": -0.02}}, {"quantity": "saddle's energy from the gas, for a later part of the step", "definition": "The energy of saddle 1 less that of the reactants apart. It's negative where the saddle lies below the gas's level.", "eV": {"r²SCAN+rVV10": -1.1, "HSE06-D3(BJ)": -0.67, "rev-vdW-DF2": -0.8, "RPBE": 0.38}, "agreement": "The slab's 3 methods with dispersion agree on the sign, and span 0.43 eV, or 39% of r²SCAN+rVV10's value. RPBE, without dispersion, has the opposite sign to r²SCAN+rVV10.", "zero_point_term_to_add_eV": {"r²SCAN+rVV10": 0.18}}, {"quantity": "reverse barrier, for a part of the step", "definition": "The energy of saddle 1 less that of intermediate 2. It's the largest such rise on the way back from the path's end. Each method takes its own largest such value, among the sound states that it calculated, so in rev-vdW-DF2 and RPBE it's from the path's end to saddle 1.", "eV": {"r²SCAN+rVV10": 0.39, "HSE06-D3(BJ)": 0.5, "rev-vdW-DF2": 0.46, "RPBE": 0.83}, "agreement": "The slab's 3 methods with dispersion span 0.11 eV, or 28% of r²SCAN+rVV10's value.", "zero_point_term_to_add_eV": {"r²SCAN+rVV10": -0.08}}, {"quantity": "largest rise", "definition": "Each method's own largest rise from one state to a later one, between the reactants and the products, among the states that it calculated. In r²SCAN+rVV10 it's from the path's start to the products apart.", "eV": {"r²SCAN+rVV10": 2.55, "HSE06-D3(BJ)": 2.23, "rev-vdW-DF2": 2.05, "RPBE": 1.07}, "agreement": "The slab's 3 methods with dispersion span 0.50 eV, or 20% of r²SCAN+rVV10's value.", "zero_point_term_to_add_eV": {"r²SCAN+rVV10": -0.12}}, {"quantity": "adsorption energy", "definition": "The energy of the adsorbed complex less that of the reactants apart. It's negative where the gas binds, before it reacts. Only places near the reacting sites were searched.", "eV": {"r²SCAN+rVV10": -1.48, "HSE06-D3(BJ)": -1.3, "rev-vdW-DF2": -1.36, "RPBE": -0.69}, "agreement": "The slab's 3 methods with dispersion agree on the sign, and span 0.18 eV, or 12% of r²SCAN+rVV10's value. RPBE, without dispersion, has the same sign as r²SCAN+rVV10.", "zero_point_term_to_add_eV": {"r²SCAN+rVV10": 0.2}}, {"quantity": "reaction energy", "definition": "The energy of the products apart less that of the reactants apart. It's negative where the step releases energy. The surface after was relaxed from this path's end, and may not be in its lowest form.", "eV": {"r²SCAN+rVV10": 0.94, "HSE06-D3(BJ)": 0.92, "rev-vdW-DF2": 0.68, "RPBE": -0.22}, "agreement": "The slab's 3 methods with dispersion agree on the sign, and span 0.26 eV, or 28% of r²SCAN+rVV10's value. RPBE, without dispersion, has the opposite sign to r²SCAN+rVV10.", "zero_point_term_to_add_eV": {"r²SCAN+rVV10": 0.08}}, {"quantity": "reaction energy to the lowest product found", "definition": "The same equation's energy, to the lowest product of a separate search over sites and conformers, which a learned potential proposed and DFT relaxed. No path to that product was calculated. This case's series take this value. Its route or site: by a relay. In it O57 is bonded to H113 and Si53; O78 is bonded to H119 and Si54; O98 is bonded to H102 and Si74; H119 is bonded to O78.", "eV": {"r²SCAN+rVV10": 0.84, "HSE06-D3(BJ)": 0.85, "rev-vdW-DF2": 0.57, "RPBE": -0.24}, "agreement": "The slab's 3 methods with dispersion agree on the sign, and span 0.28 eV, or 33% of r²SCAN+rVV10's value. RPBE, without dispersion, has the opposite sign to r²SCAN+rVV10."}, {"quantity": "reaction energy before anything leaves", "definition": "The energy of the path's end less that of the reactants apart.", "eV": {"r²SCAN+rVV10": -1.45, "HSE06-D3(BJ)": -1.14, "rev-vdW-DF2": -1.26, "RPBE": -0.45}, "agreement": "The slab's 3 methods with dispersion agree on the sign, and span 0.31 eV, or 21% of r²SCAN+rVV10's value. RPBE, without dispersion, has the same sign as r²SCAN+rVV10.", "zero_point_term_to_add_eV": {"r²SCAN+rVV10": 0.23}}, {"quantity": "desorption energy of what leaves", "definition": "The energy of the products apart less that of the path's end. It includes the surface's relaxation afterwards, and no barrier to it was searched for.", "eV": {"r²SCAN+rVV10": 2.39, "HSE06-D3(BJ)": 2.07, "rev-vdW-DF2": 1.94, "RPBE": 0.23}, "agreement": "The slab's 3 methods with dispersion agree on the sign, and span 0.45 eV, or 19% of r²SCAN+rVV10's value. RPBE, without dispersion, has the same sign as r²SCAN+rVV10.", "zero_point_term_to_add_eV": {"r²SCAN+rVV10": -0.15}}], "notes": ["The path was built on another form of the surface, to which the potential relaxed it. In DFT that lies 0.18 eV below the prepared one, whose place it takes as the reference.", "Where two minima follow each other on the path, the saddle between them wasn't located. They can differ in conformation or in bonding.", "No rate is given, since the barrier or the vibrations that were calculated don't support one."], "states": {"about": "All of these are r²SCAN+rVV10's, unless a key names another method. An atom's number is its place in the cell, and a bonded neighbour is any atom within about 1.3 times the sum of the covalent radii, which at a saddle can be a mere contact. Energies count from the surface before the step, with any arriving gas far away. An imaginary wavenumber is from DFT's curvature along a direction that the optimiser's model gave, so its size is roughly a lower limit. Stiff vibrations are the harmonic ones above 1300 cm⁻¹, of the atoms around the reacting bonds alone. A slab's gap and edges are those of the whole thin slab at its k-points, surface states and underside included, so they aren't the material's own. Where a molecule has no bound empty level, its LUMO is a state of its box. The dipole is the whole cell's, and is positive where its positive end is on top. Bader's charges are from VASP's smooth valence density, in basins that critic2 found, and in tests lay up to 0.23 e from those of our DFT code (about 6% of Si's, and 10% of H's). ", "in_order": [{"state": "the surface before the step", "is": "a minimum", "lengths_Å": {"Hf81–O78": 1.99, "Hf81–O57": 2.34, "Hf81–O98": 3.69}, "stiff_vibrations_per_cm": [3719, 3778], "bonded_neighbours_Å": {"O57": "H113 0.97, Si53 1.66, Hf81 2.34", "O78": "Si54 1.60, Hf81 1.99", "Hf81": "F111 1.91, F112 1.95, F114 1.97, O78 1.99, O85 2.27, O57 2.34", "O98": "H102 0.96, Si74 1.62"}, "bader_charges_e": {"O57": -1.48, "O78": -1.49, "Hf81": 2.75, "O98": -1.46}, "gap_eV": {"r²SCAN+rVV10": 6.59, "HSE06-D3(BJ)": 7.76}, "band_edges_from_the_vacuum_eV": {"r²SCAN+rVV10": {"highest_filled": -8.51, "lowest_empty": -1.92}, "HSE06-D3(BJ)": {"highest_filled": -9.44, "lowest_empty": -1.68}}, "dipole_e_Å": -0.5, "angles_deg": {"Hf81–O78–Si54": 153}}, {"state": "the first arriving gas", "is": "a molecule of HF", "lengths_Å": {"F116–H117": 0.92}, "stiff_vibrations_per_cm": [4055], "bonded_neighbours_Å": {"F116": "H117 0.92", "H117": "F116 0.92"}, "bader_charges_e": {"F116": -0.77, "H117": 0.77}, "homo_lumo_gap_eV": {"r²SCAN+rVV10": 9.72, "HSE06-D3(BJ)": 10.73}}, {"state": "the second arriving gas", "is": "a molecule of H₂O", "lengths_Å": {"O118–H119": 0.96}, "stiff_vibrations_per_cm": [1629, 3778, 3882], "bonded_neighbours_Å": {"O118": "H119 0.96, H120 0.96", "H119": "O118 0.96"}, "bader_charges_e": {"O118": -1.25, "H119": 0.62}, "homo_lumo_gap_eV": {"r²SCAN+rVV10": 7.19, "HSE06-D3(BJ)": 7.95}}, {"state": "the adsorbed complex", "is": "a minimum off the path, the lowest that was found with the gas whole, which may lie at another site", "energy_eV": -1.48, "lengths_Å": {"O118–H117": 1.31, "F116–H117": 1.06, "O118–H119": 0.98, "F116–H115": 1.4, "H119–O99": 1.83}, "stiff_vibrations_per_cm": [1424, 1610, 1861, 3472, 3623, 3639, 3711], "bonded_neighbours_Å": {"O99": "H103 0.97, Si75 1.63", "H115": "O85 1.05", "F116": "H117 1.06", "H117": "F116 1.06", "O118": "H120 0.97, H119 0.98", "H119": "O118 0.98"}, "bader_charges_e": {"O99": -1.5, "H115": 0.7, "F116": -0.77, "H117": 0.72, "O118": -1.3, "H119": 0.69, "sum over the atoms from the gas": 0.03}, "gap_eV": {"r²SCAN+rVV10": 6.6, "HSE06-D3(BJ)": 7.76}, "dipole_e_Å": -0.48}, {"state": "the path's start", "is": "a minimum", "energy_eV": -1.6, "lengths_Å": {"Hf81–F116": 2.16, "O118–H117": 1.11, "O78–H119": 4.0, "F116–H117": 1.25, "O118–H119": 0.97, "Hf81–O78": 2.03, "Hf81–O57": 2.38, "Hf81–O98": 3.73}, "stiff_vibrations_per_cm": [1302, 1647, 1679, 1753, 2873, 3482, 3705, 3726], "bonded_neighbours_Å": {"O57": "H113 0.97, Si53 1.66, Hf81 2.38", "O78": "Si54 1.59, Hf81 2.03", "Hf81": "F114 1.94, F112 1.97, F111 1.98, F116 2.16, O78 2.03, O85 2.34, O57 2.38", "O98": "H102 0.98, Si74 1.62", "F116": "H117 1.25, Hf81 2.16", "H117": "O118 1.11, F116 1.25", "O118": "H119 0.97, H120 1.02, H117 1.11", "H119": "O118 0.97"}, "bader_charges_e": {"O57": -1.45, "O78": -1.51, "Hf81": 2.78, "O98": -1.51, "F116": -0.77, "H117": 0.71, "O118": -1.37, "H119": 0.75, "sum over the atoms from the gas": 0.04}, "gap_eV": {"r²SCAN+rVV10": 6.44, "HSE06-D3(BJ)": 7.5}, "dipole_e_Å": -0.31}, {"state": "saddle 1", "is": "a saddle", "energy_eV": -1.1, "lengths_Å": {"Hf81–F116": 2.06, "O118–H117": 0.99, "O78–H119": 1.22, "F116–H117": 1.57, "O118–H119": 1.23, "Hf81–O78": 2.23, "Hf81–O57": 2.31, "Hf81–O98": 3.9}, "angles_deg": {"H117–F116–Hf81": 99, "O78–Hf81–F116": 98, "O57–Hf81–F116": 137, "O98–Hf81–F116": 117, "F116–H117–O118": 150, "H119–O118–H117": 105, "O118–H119–O78": 169, "Hf81–O78–H119": 92}, "imaginary_wavenumber_per_cm": 409, "stiff_vibrations_per_cm": [1328, 1629, 1742, 3216, 3509, 3519, 3659], "bonded_neighbours_Å": {"O57": "H113 0.97, Si53 1.67, Hf81 2.31", "O78": "H119 1.22, Si54 1.64, Hf81 2.23", "Hf81": "F114 1.92, F112 1.96, F111 1.97, F116 2.06, O78 2.23, O57 2.31, O85 2.33", "O98": "H102 0.98, Si74 1.61", "F116": "Hf81 2.06", "H117": "O118 0.99", "O118": "H120 0.98, H117 0.99, H119 1.23", "H119": "O78 1.22, O118 1.23"}, "bader_charges_e": {"O57": -1.47, "O78": -1.5, "Hf81": 2.77, "O98": -1.5, "F116": -0.75, "H117": 0.69, "O118": -1.3, "H119": 0.65}, "gap_eV": {"r²SCAN+rVV10": 6.44, "HSE06-D3(BJ)": 7.56}, "dipole_e_Å": -0.46}, {"state": "intermediate 1", "is": "a minimum", "energy_eV": -1.14, "lengths_Å": {"Hf81–F116": 2.03, "O118–H117": 0.98, "O78–H119": 1.04, "F116–H117": 1.71, "O118–H119": 1.55, "Hf81–O78": 2.29, "Hf81–O57": 2.32, "Hf81–O98": 3.92}}, {"state": "intermediate 2", "is": "a minimum", "energy_eV": -1.49, "lengths_Å": {"Hf81–F116": 1.93, "O118–H117": 0.97, "O78–H119": 0.98, "F116–H117": 2.02, "O118–H119": 3.99, "Hf81–O78": 2.34, "Hf81–O57": 2.32, "Hf81–O98": 4.41}, "stiff_vibrations_per_cm": [1577, 3448, 3579, 3652, 3686, 3694], "bonded_neighbours_Å": {"O57": "H113 0.97, Si53 1.68, Hf81 2.32", "O78": "H119 0.98, Si54 1.66, Hf81 2.34", "Hf81": "F116 1.93, F112 1.94, F114 2.01, F111 2.03, O85 2.20, O57 2.32, O78 2.34", "O98": "H102 0.97, Si74 1.61", "F116": "Hf81 1.93", "H117": "O118 0.97", "O118": "H117 0.97, H120 0.97", "H119": "O78 0.98"}, "bader_charges_e": {"O57": -1.44, "O78": -1.48, "Hf81": 2.79, "O98": -1.48, "F116": -0.7, "H117": 0.69, "O118": -1.29, "H119": 0.69}, "gap_eV": {"r²SCAN+rVV10": 6.45, "HSE06-D3(BJ)": 7.62}, "dipole_e_Å": -0.47}, {"state": "saddle 2", "is": "a saddle", "energy_eV": -1.12, "lengths_Å": {"Hf81–F116": 1.93, "O118–H117": 0.97, "O78–H119": 0.99, "F116–H117": 1.95, "O118–H119": 3.37, "Hf81–O78": 3.22, "Hf81–O57": 2.31, "Hf81–O98": 4.39}, "angles_deg": {"H117–F116–Hf81": 112, "O78–Hf81–F116": 120, "O57–Hf81–F116": 158, "O98–Hf81–F116": 117, "F116–H117–O118": 129, "H119–O118–H117": 103, "O118–H119–O78": 118, "Hf81–O78–H119": 52}, "stiff_vibrations_per_cm": [1588, 3150, 3253, 3557, 3695, 3759], "bonded_neighbours_Å": {"O57": "H113 0.99, Si53 1.66, Hf81 2.31", "O78": "H119 0.99, Si54 1.62", "Hf81": "F116 1.93, F114 1.94, F112 1.97, F111 2.01, O85 2.21, O57 2.31", "O98": "H102 0.97, Si74 1.62", "F116": "Hf81 1.93", "H117": "O118 0.97", "O118": "H117 0.97, H120 0.97", "H119": "O78 0.99"}, "bader_charges_e": {"O57": -1.49, "O78": -1.53, "Hf81": 2.78, "O98": -1.5, "F116": -0.7, "H117": 0.68, "O118": -1.32, "H119": 0.72}, "gap_eV": {"r²SCAN+rVV10": 6.32, "HSE06-D3(BJ)": 7.57}, "dipole_e_Å": -0.32}, {"state": "the path's end", "is": "a minimum", "energy_eV": -1.45, "lengths_Å": {"Hf81–F116": 1.93, "O118–H117": 0.97, "O78–H119": 0.99, "F116–H117": 1.9, "O118–H119": 3.39, "Hf81–O78": 3.52, "Hf81–O57": 2.3, "Hf81–O98": 4.89}, "stiff_vibrations_per_cm": [1597, 3134, 3337, 3588, 3675, 3707], "bonded_neighbours_Å": {"O57": "H113 0.99, Si53 1.64, Hf81 2.30", "O78": "H119 0.99, Si54 1.62", "Hf81": "F116 1.93, F114 1.93, F112 1.97, F111 2.05, O85 2.21, O57 2.30, O77 2.71", "O98": "H102 0.97, Si74 1.63", "F116": "Hf81 1.93", "H117": "O118 0.97", "O118": "H117 0.97, H120 0.97", "H119": "O78 0.99"}, "bader_charges_e": {"O57": -1.49, "O78": -1.52, "Hf81": 2.78, "O98": -1.49, "F116": -0.7, "H117": 0.68, "O118": -1.31, "H119": 0.72}, "gap_eV": {"r²SCAN+rVV10": 6.55, "HSE06-D3(BJ)": 7.73}, "dipole_e_Å": -0.38, "other_bonds_since_the_reactants": "O77–Hf81 formed"}, {"state": "the surface after the step", "is": "a minimum", "lengths_Å": {"O78–H119": 0.97}, "stiff_vibrations_per_cm": [3373, 3626, 3838], "bonded_neighbours_Å": {"O57": "H113 0.98, Si53 1.62", "O78": "H119 0.97, Si54 1.63", "O98": "H102 0.96, Si74 1.63", "H119": "O78 0.97"}, "bader_charges_e": {"O57": -1.5, "O78": -1.49, "O98": -1.48, "H119": 0.68}, "gap_eV": {"r²SCAN+rVV10": 6.57, "HSE06-D3(BJ)": 7.56}, "band_edges_from_the_vacuum_eV": {"r²SCAN+rVV10": {"highest_filled": -7.95, "lowest_empty": -1.38}, "HSE06-D3(BJ)": {"highest_filled": -8.88, "lowest_empty": -1.32}}, "dipole_e_Å": 0.13}, {"state": "the first leaving gas", "is": "a molecule of HfF₄", "lengths_Å": {"Hf81–F116": 1.89}, "bonded_neighbours_Å": {"Hf81": "F116 1.89, F112 1.89, F111 1.89, F114 1.89", "F116": "Hf81 1.89"}, "bader_charges_e": {"Hf81": 2.7, "F116": -0.68}, "homo_lumo_gap_eV": {"r²SCAN+rVV10": 9.31, "HSE06-D3(BJ)": 10.44}}, {"state": "the second leaving gas", "is": "a molecule of H₂O", "lengths_Å": {"O118–H117": 0.96}, "stiff_vibrations_per_cm": [1635, 3780, 3883], "bonded_neighbours_Å": {"H117": "O118 0.96", "O118": "H120 0.96, H117 0.96"}, "bader_charges_e": {"H117": 0.62, "O118": -1.24}, "homo_lumo_gap_eV": {"r²SCAN+rVV10": 7.2, "HSE06-D3(BJ)": 7.96}}]}, "structures": {"about": "Positions in Å of the reacting groups and the atoms that hold them, with the vacuum along +z. The minima and saddles are r²SCAN+rVV10's. The slab is periodic in its plane, so two bonded atoms may be printed a cell apart.", "the path's start": "Si53 6.36 9.97 11.32; Si54 2.60 13.10 11.29; O57 5.47 11.32 11.69; Si74 1.23 10.65 12.34; O77 7.52 9.99 12.41; O78 3.68 13.18 12.46; Hf81 4.83 12.19 13.82; O85 6.46 13.61 12.92; O98 1.19 11.38 13.79; H102 2.00 11.48 14.33; F111 3.31 12.30 15.08; F112 4.21 10.32 13.74; H113 5.40 11.99 10.99; F114 6.44 11.56 14.69; F116 5.19 13.97 14.97; H117 4.22 14.68 15.31; O118 3.37 15.35 15.53; H119 3.55 16.19 15.09; H120 2.55 14.98 15.07", "saddle 1": "Si53 6.40 9.96 11.30; Si54 2.68 13.15 11.37; O57 5.45 11.29 11.67; Si74 1.28 10.59 12.42; O77 7.63 10.03 12.32; O78 3.85 13.33 12.51; Hf81 4.97 11.94 13.83; O85 6.57 13.39 12.95; O98 1.15 11.17 13.92; H102 1.97 11.39 14.41; F111 3.38 12.23 14.96; F112 4.07 10.21 13.62; H113 5.53 12.02 11.04; F114 6.40 10.88 14.57; F116 5.68 13.33 15.18; H117 4.61 14.46 14.93; O118 4.02 14.96 14.31; H119 3.90 14.23 13.33; H120 3.12 15.00 14.69", "saddle 2": "Si53 6.45 9.88 11.37; Si54 2.57 13.06 11.23; O57 5.63 11.11 12.13; Si74 1.38 10.55 12.28; O77 7.75 9.94 12.29; O78 3.90 13.01 12.15; Hf81 5.90 11.75 14.33; O85 6.59 13.46 13.12; O98 1.58 11.25 13.73; H102 2.33 10.95 14.26; F111 4.20 12.80 14.58; F112 4.61 10.28 14.63; H113 4.94 11.75 11.78; F114 7.29 10.51 14.86; F116 6.47 12.81 15.83; H117 6.07 14.70 15.59; O118 5.87 15.18 14.77; H119 3.83 13.05 13.13; H120 6.28 16.06 14.79", "the path's end": "Si53 6.44 9.82 11.37; Si54 2.59 13.02 11.24; O57 5.64 11.06 12.09; Si74 1.37 10.54 12.29; O77 7.66 9.89 12.43; O78 3.89 12.95 12.20; Hf81 6.45 11.56 14.18; O85 6.58 13.44 13.03; O98 1.59 11.28 13.72; H102 2.42 11.10 14.19; F111 4.41 11.74 14.34; F112 6.35 9.75 14.93; H113 4.93 11.70 11.82; F114 8.38 11.59 14.34; F116 6.38 12.70 15.74; H117 5.89 14.52 15.50; O118 5.65 15.04 14.72; H119 3.86 12.63 13.13; H120 6.06 15.92 14.78"}, "notes_on_the_results": {"doubts": ["At the path's start F116–H117 parted already. No saddle was located for that, and one may lie higher.", "One of the potential's lowest adsorbed complexes reacted as DFT relaxed it, by this step or another, so there may be a way with no barrier."]}, "run_times": ["r²SCAN+rVV10 relaxation in VASP, with the learned potential PET-MAD choosing the steps (111 atoms): 1,388 s on 16 vCPUs (AMD EPYC).", "r²SCAN+rVV10 single point in VASP, after a rough start in RPBE, 29 runs (111 to 120 atoms): 225 to 1,317 s each on 32 vCPUs (AMD EPYC, Intel Xeon).", "search for the lowest product with the learned potential PET-MAD and D3(BJ), 5 runs (113 to 120 atoms): 410 to 671 s each on 16 vCPUs (AMD EPYC).", "r²SCAN+rVV10 relaxation in VASP, with the learned potential PET-MAD choosing the steps, 23 runs (111 to 120 atoms): 241 to 1,653 s each on 32 vCPUs (AMD EPYC, Intel Xeon).", "r²SCAN+rVV10 relaxation of a molecule in VASP, with the learned potential PET-MAD choosing the steps, 5 runs (2 to 5 atoms): 79 to 233 s each on 8 vCPUs (AMD EPYC, Intel Xeon).", "r²SCAN+rVV10 single point of a molecule in VASP, after a rough start in RPBE, 5 runs (2 to 5 atoms): 85 to 137 s each on 8 vCPUs (AMD EPYC).", "relaxations with the learned potential PET-MAD and D3(BJ) (115 atoms): 1,030 s on 8 vCPUs (AMD EPYC).", "search for the step's paths with the learned potential PET-MAD and D3(BJ) (120 atoms): 8,654 s on 16 vCPUs (AMD EPYC).", "starts for a second search with the learned potential PET-MAD and D3(BJ) (120 atoms): 847 s on 8 vCPUs (AMD EPYC).", "searches for saddles and their ends with a learned potential, and not DFT (120 atoms): 160 s on one shared H100.", "single points on a second search's paths with the learned potential PET-MAD and D3(BJ) (120 atoms): 459 s on 4 vCPUs (AMD EPYC).", "r²SCAN+rVV10 search for saddles and their ends in VASP, with the learned potential PET-MAD choosing the steps (120 atoms): 8,921 s on 32 vCPUs (AMD EPYC).", "first guesses at the step's saddles with the learned potential PET-MAD and D3(BJ) (117 atoms): 668 s on 16 vCPUs (AMD EPYC).", "relaxations with a learned potential, and not DFT (112 atoms): 51 s on one shared H100.", "checks of the proposed structures with the learned potential PET-MAD and D3(BJ) (117 atoms): 103 s on 8 vCPUs (Intel Xeon).", "rev-vdW-DF2 single point in VASP, after a rough start in RPBE, 9 runs (112 to 120 atoms): 171 to 287 s each on 16 vCPUs (AMD EPYC, Intel Xeon).", "RPBE single point in VASP, after a rough start in RPBE, 9 runs (112 to 120 atoms): 137 to 210 s each on 16 vCPUs (AMD EPYC, Intel Xeon).", "HSE06-D3(BJ) single point in VASP, after a rough start in RPBE, 9 runs (112 to 120 atoms): 328 to 786 s each on 32 vCPUs (AMD EPYC, Intel Xeon).", "rev-vdW-DF2 single point of a molecule in VASP, after a rough start in RPBE, 4 runs (2 to 5 atoms): 34 to 80 s each on 8 vCPUs (AMD EPYC, Intel Xeon).", "RPBE single point of a molecule in VASP, after a rough start in RPBE, 4 runs (2 to 5 atoms): 16 to 39 s each on 8 vCPUs (AMD EPYC, Intel Xeon).", "HSE06-D3(BJ) single point of a molecule in VASP, after a rough start in RPBE, 4 runs (2 to 5 atoms): 25 to 77 s each on 8 vCPUs (AMD EPYC, Intel Xeon).", "r²SCAN+rVV10 force constants by finite differences in VASP, 8 runs (112 to 120 atoms): 5,193 to 14,501 s each on 32 vCPUs (AMD EPYC, Intel Xeon).", "r²SCAN+rVV10 force constants by finite differences in VASP, 4 runs (2 to 5 atoms): 263 to 1,342 s each on 8 vCPUs (AMD EPYC, Intel Xeon).", "search for adsorbed complexes with the learned potential PET-MAD and D3(BJ), 2 runs (120 atoms): 802 to 1,021 s each on 16 vCPUs (Intel Xeon)."]}